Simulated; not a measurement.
{"formula": "Sn(OH)Cl", "space_group": "C2/m", "property": "band gap", "method": {"name": "HSE06, without phonons or spin–orbit coupling, but for the values that name the coupling", "program": "dft", "known_error": "In our tests on 31 oxides and halides of Zn, Cd, Ga, In, Ge, Sn or Sb, HSE06's gap was nearly always narrower than the measured one, by 0.55 eV on average."}, "notes": ["HSE06's band edges were sought on its k-mesh, at points where the ground state's bands lie at or near their edges, and where its own levels pointed to a narrower gap. So a place that symmetry doesn't fix is usually taken from those bands, and is only rough.", "The change that spin–orbit coupling makes to the gap is from HSE06 made self-consistent with it.", "Coordinates of k are in the reciprocal axes of the conventional cell."], "structure": {"cell": {"a": 10.932, "b": 3.823, "c": 7.423, "beta": 118.23}, "sites": [["Sn", "4i", 0.1576, 0, 0.2552], ["O", "4i", 0.2029, 0, 0.5774], ["H", "4i", 0.1243, 0, 0.6045], ["Cl", "4i", 0.4556, 0, 0.2316]], "relaxed_in": "r²SCAN+rVV10", "starting_structure": "a calculated one, made by putting other elements into a structure from the Materials Project or the Crystallography Open Database and relaxing it with the learned potential PET-OMat"}, "values": {"band_gap_eV": 3.25, "gap_type": "indirect", "valence_top_at": "zone-boundary point k = (1, 0, −0.5)", "conduction_bottom_at": "near k = (0.87, 0, −0.6)", "least_direct_gap_eV": 3.29, "least_direct_gap_at": "near k = (0.92, 0, −0.61)", "band_gap_with_spin_orbit_eV": 3.23, "least_direct_gap_with_spin_orbit_eV": 3.26}, "ground_state": {"method": "r²SCAN+rVV10", "program": "dft", "energy_above_hull_meV_per_atom": 23, "band_gap_eV": 2.74, "band_gap_with_spin_orbit_eV": 2.72, "magnetic_order": "none"}, "notes_on_the_results": {"notes": ["At their nearest, the two edges' k-points lie 0.15 Å⁻¹ apart."]}, "run_times": {"this_property": ["HSE06 single point with band energies, 2 runs (8 atoms): 11 s (30 k-points, bands at 4 k-points) and 15 s (81 k-points, bands at 6 k-points) on 16 vCPUs (AMD EPYC).", "HSE06+SOC single point with band energies (8 atoms, 30 k-points, bands at 4 k-points): 39 s on 16 vCPUs (AMD EPYC).", "Together these used 17 vCPU-minutes."]}}